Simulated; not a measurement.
{"title": "Bi in place of Si, by its depth in Si(001)-2×1, strained by −1.5% in its plane", "sort": "surface segregation", "process": "epitaxy on Si from the vapour, or its doping, pretreatment or contamination", "equation": "Bi (deep) + Si (shallow) → Bi (shallow) + Si (deep)", "surface": "Si(001)-2×1, strained by −1.5% in its plane: rows of dimers, eight to a cell. It is clean.", "series": [{"series": "surface segregation, as the dopant changes (crystal: Si; face: (001)-2×1; cover: none; strain: strained by −1.5% in its plane)", "what_changes": "the dopant", "here": "Bi"}, {"series": "surface segregation, as the strain changes (dopant: Bi; crystal: Si; face: (001)-2×1; cover: none)", "what_changes": "the strain", "here": "strained by −1.5% in its plane"}, {"series": "surface segregation, as the cover changes (dopant: Bi; crystal: Si; face: (001)-2×1; strain: strained by −1.5% in its plane)", "what_changes": "the cover", "here": "none"}], "method": {"slab": "The slab has 14 atomic layers, and was built, before its strain, at the bulk's r²SCAN+rVV10 lattice constants. Its lowest two layers are held, as is the underside's ending of H. The top's reconstruction and cover were chosen, and weren't tested against others. The dopant was relaxed from the lattice's sites. No other form, such as an interstitial, was searched for. For this record DFT relaxed all but the 64 held atoms of the slab's 256 (BiSi₂₂₃H₃₂), in a periodic cell of 15.14 by 15.14 Å at 90° (2.29 nm²) that is 32.5 Å high.", "dft": "Plane-wave PAW DFT in our DFT code, with a cutoff of 510 eV (around which the plane waves fade out), the single k-point (0.25, 0.25), Gaussian smearing of 0.02 eV and a dipole correction. Structures were converged on r²SCAN+rVV10's own forces, to 0.03 eV/Å unless a doubt says otherwise, by our optimiser, in which a learned potential only chooses the next point. Each energy is then a single point with a search for lower electronic states, magnetic ones included. The values in HSE06-D3(BJ), rev-vdW-DF2 and RPBE are such single points on r²SCAN+rVV10's structures, and not those methods' own minima or saddles. RPBE has no dispersion term, so can put a state that dispersion binds, as it does a large adsorbed molecule, far too high. The values on a finer k-mesh are single points on the same structures.", "search": "Each slab was relaxed by DFT from the built lattice, with no search for rebuilt forms, so a lower form may exist.", "warnings": "The optimiser's points go through the program's interface for dynamics, which can warn of a trajectory's energy whenever the search jumps to an unrelated structure. A real change of electronic state at a given structure shows against its single point, and is then listed as a doubt."}, "known_errors": ["This sort of step missed our check against measurements. Against 6 measured segregation enthalpies on Si(001) and Ge(001), r²SCAN+rVV10 was off by 0.29 eV on average (53% of their mean size), and too low in 4. On the same structures the error was 0.30 eV (53%) in HSE06-D3(BJ), 0.26 eV (47%) in rev-vdW-DF2, 0.28 eV (51%) in RPBE. Of 9 differences over 0.3 eV between those cases, r²SCAN+rVV10 had the right sign in 8, and was off by 0.39 eV (72%) on average. The references are all one laboratory's, from growth that may not have reached equilibrium, and no compound was checked.", "On our structures, mostly of non-metals, VASP's single points repeated 133 of r²SCAN+rVV10's barriers to 0.008 eV on average (1% of their mean size), and 159 reaction energies to 0.012 eV (1%). A finer k-mesh moved such values by under 0.01 eV on average (under 1%), and by 0.17 eV at most.", "Segregation energies can depend more on the k-mesh than that average, where the dopant gives a carrier. A dopant can also give its carrier to the surface's own states, and its energy then needn't have levelled off by the deep reference's layer.", "Energies are electronic ones, extrapolated to no smearing, with no zero-point, thermal or entropy terms and no spin–orbit coupling. They hold for this slab and coverage, and the slab's size wasn't varied for this case."], "doubts": ["Some of these results are doubtful; see the notes after them."], "values": [{"quantity": "segregation energy to the top atomic layer", "definition": "The neutral slab's energy with the Bi atom there, less that with it in the ninth atomic layer, so it's negative where the shallower site is favoured. There is one Bi atom to 229 Å² of the face, so neither state is the dilute bulk's. A state whose carrier was spread out was also relaxed from the structure and moments of one in which it's trapped.", "eV": {"r²SCAN+rVV10": -2.4, "HSE06-D3(BJ)": -2.26, "rev-vdW-DF2": -2.23, "RPBE": -2.32, "r²SCAN+rVV10 on a finer k-mesh": -2.32}, "agreement": "The slab's 3 methods with dispersion agree on the sign, and span 0.17 eV, or 7% of r²SCAN+rVV10's value. RPBE, without dispersion, has the same sign as r²SCAN+rVV10."}, {"quantity": "segregation energy to the second atomic layer", "definition": "As for the value before, at this site.", "eV": {"r²SCAN+rVV10": -0.72, "HSE06-D3(BJ)": -0.67, "rev-vdW-DF2": -0.68, "RPBE": -0.72, "r²SCAN+rVV10 on a finer k-mesh": -0.64}, "agreement": "The slab's 3 methods with dispersion agree on the sign, and span 0.05 eV, or 7% of r²SCAN+rVV10's value. RPBE, without dispersion, has the same sign as r²SCAN+rVV10."}, {"quantity": "segregation energy to the third atomic layer (between the dimer rows)", "definition": "As for the value before, at this site.", "eV": {"r²SCAN+rVV10": -0.46, "HSE06-D3(BJ)": -0.41, "rev-vdW-DF2": -0.45, "RPBE": -0.46, "r²SCAN+rVV10 on a finer k-mesh": -0.46}, "agreement": "The slab's 3 methods with dispersion agree on the sign, and span 0.05 eV, or 11% of r²SCAN+rVV10's value. RPBE, without dispersion, has the same sign as r²SCAN+rVV10."}, {"quantity": "segregation energy to the third atomic layer (under a dimer row)", "definition": "As for the value before, at this site.", "eV": {"r²SCAN+rVV10": -0.24, "HSE06-D3(BJ)": -0.11, "rev-vdW-DF2": -0.25, "RPBE": -0.23, "r²SCAN+rVV10 on a finer k-mesh": -0.23}, "agreement": "The slab's 3 methods with dispersion agree on the sign, and span 0.14 eV, or 58% of r²SCAN+rVV10's value. RPBE, without dispersion, has the same sign as r²SCAN+rVV10."}, {"quantity": "segregation energy to the fourth atomic layer (between the dimer rows)", "definition": "As for the value before, at this site.", "eV": {"r²SCAN+rVV10": -0.42, "HSE06-D3(BJ)": -0.41, "rev-vdW-DF2": -0.4, "RPBE": -0.41, "r²SCAN+rVV10 on a finer k-mesh": -0.42}, "agreement": "The slab's 3 methods with dispersion agree on the sign, and span 0.02 eV, or 5% of r²SCAN+rVV10's value. RPBE, without dispersion, has the same sign as r²SCAN+rVV10."}, {"quantity": "segregation energy to the fourth atomic layer (under a dimer row)", "definition": "As for the value before, at this site.", "eV": {"r²SCAN+rVV10": -0.26, "HSE06-D3(BJ)": -0.19, "rev-vdW-DF2": -0.21, "RPBE": -0.21, "r²SCAN+rVV10 on a finer k-mesh": -0.23}, "agreement": "The slab's 3 methods with dispersion agree on the sign, and span 0.07 eV, or 27% of r²SCAN+rVV10's value. RPBE, without dispersion, has the same sign as r²SCAN+rVV10."}, {"quantity": "segregation energy to the sixth atomic layer", "definition": "As for the value before, at this site.", "eV": {"r²SCAN+rVV10": -0.14, "HSE06-D3(BJ)": -0.15, "rev-vdW-DF2": -0.13, "RPBE": -0.13, "r²SCAN+rVV10 on a finer k-mesh": -0.14}, "agreement": "The slab's 3 methods with dispersion agree on the sign, and span 0.02 eV, or 14% of r²SCAN+rVV10's value. RPBE, without dispersion, has the same sign as r²SCAN+rVV10."}], "notes": ["HSE06-D3(BJ)'s values are less sure, since the program warned of the state “Bi in the top atomic layer”, the state “Bi in the second atomic layer”, the state “Bi in the third atomic layer (between the dimer rows)”, the state “Bi in the third atomic layer (under a dimer row)”, the state “Bi in the fourth atomic layer (between the dimer rows)”, the state “Bi in the fourth atomic layer (under a dimer row)”, the state “Bi in the sixth atomic layer” and the state “Bi in the ninth atomic layer” (dispersion reference change, gap may close).", "r²SCAN+rVV10 on a finer k-mesh's values are less sure, since the program warned of the state “Bi in the fourth atomic layer (between the dimer rows)” (unconfirmed state)."], "states": {"about": "All of these are r²SCAN+rVV10's, unless a key names another method. An atom's number is its place in the cell, and a bonded neighbour is any atom within about 1.3 times the sum of the covalent radii, which at a saddle can be a mere contact. Bader's charges are left out where their basins were doubtful, and on a slab with covalent bonds between like atoms, where their signs can mislead. Löwdin's are on another scale, and are too positive by the electrons that their orbitals miss, as their mean shows. Atoms' moments are Hirshfeld's. A slab's gap and edges are those of the whole thin slab at its k-points, surface states and underside included, so they aren't the material's own. Those points omit Γ, so they can overstate even the slab's gap, and serve only to compare states. The dipole is the whole cell's, and is positive where its positive end is on top.", "each": [{"state": "Bi in the top atomic layer", "formula": "BiSi₂₂₃H₃₂", "forms_relaxed_by_dft": 2, "bonded_neighbours_Å": {"Bi11": "Si23 2.69, Si27 2.69, Si12 2.74"}, "loewdin_charges_e": {"Bi11": 0.2, "mean of all atoms": 0.04}, "moments_muB": {"cell": 1.0, "Si12": 0.59}, "gap_eV": {"r²SCAN+rVV10": 0.59, "HSE06-D3(BJ)": 0.95}, "band_edges_from_the_vacuum_eV": {"r²SCAN+rVV10": {"highest_filled": -5.13, "lowest_empty": -4.54}, "HSE06-D3(BJ)": {"highest_filled": -5.28, "lowest_empty": -4.33}}, "dipole_e_Å": -0.16, "positions_Å": "Bi11 8.18 7.57 25.30; Si12 10.84 7.57 24.67; Si23 7.68 5.69 23.44; Si27 7.68 9.45 23.44"}, {"state": "Bi in the second atomic layer", "formula": "BiSi₂₂₃H₃₂", "forms_relaxed_by_dft": 5, "bonded_neighbours_Å": {"Bi23": "Si39 2.65, Si38 2.66, Si11 2.70, Si7 2.71"}, "loewdin_charges_e": {"Bi23": 0.34, "mean of all atoms": 0.04}, "moments_muB": {"cell": 1.0, "Si12": 0.52}, "gap_eV": {"r²SCAN+rVV10": 0.51, "HSE06-D3(BJ)": 0.81}, "band_edges_from_the_vacuum_eV": {"r²SCAN+rVV10": {"highest_filled": -5.2, "lowest_empty": -4.69}, "HSE06-D3(BJ)": {"highest_filled": -5.29, "lowest_empty": -4.48}}, "dipole_e_Å": -0.37, "positions_Å": "Si7 8.23 3.55 25.22; Si11 8.18 7.87 25.31; Bi23 7.58 5.74 23.77; Si38 5.49 5.68 22.14; Si39 9.50 5.69 21.94"}, {"state": "Bi in the third atomic layer (between the dimer rows)", "formula": "BiSi₂₂₃H₃₂", "forms_relaxed_by_dft": 4, "bonded_neighbours_Å": {"Bi38": "Si23 2.64, Si22 2.64, Si58 2.65, Si54 2.65"}, "loewdin_charges_e": {"Bi38": 0.31, "mean of all atoms": 0.04}, "moments_muB": {"cell": 1.0}, "gap_eV": {"r²SCAN+rVV10": 0.16, "HSE06-D3(BJ)": 0.19}, "band_edges_from_the_vacuum_eV": {"r²SCAN+rVV10": {"highest_filled": -4.79, "lowest_empty": -4.63}, "HSE06-D3(BJ)": {"highest_filled": -4.66, "lowest_empty": -4.47}}, "dipole_e_Å": -0.37, "positions_Å": "Si22 3.41 5.83 23.72; Si23 7.95 5.52 23.72; Bi38 5.68 5.68 22.38; Si54 5.65 3.61 20.73; Si58 5.70 7.75 20.73"}, {"state": "Bi in the third atomic layer (under a dimer row)", "formula": "BiSi₂₂₃H₃₂", "forms_relaxed_by_dft": 2, "bonded_neighbours_Å": {"Bi39": "Si59 2.61, Si55 2.61, Si24 2.68, Si23 2.68, Si11 3.21, Si8 3.21"}, "loewdin_charges_e": {"Bi39": 0.37, "mean of all atoms": 0.04}, "moments_muB": {"cell": 1.0, "Si8": 0.17, "Si11": 0.17}, "gap_eV": {"r²SCAN+rVV10": 0.19, "HSE06-D3(BJ)": 0.28}, "band_edges_from_the_vacuum_eV": {"r²SCAN+rVV10": {"highest_filled": -4.81, "lowest_empty": -4.63}, "HSE06-D3(BJ)": {"highest_filled": -4.74, "lowest_empty": -4.46}}, "dipole_e_Å": -0.4, "positions_Å": "Si8 10.43 3.79 24.38; Si11 8.50 7.57 24.38; Si23 7.50 5.57 23.80; Si24 11.43 5.79 23.80; Bi39 9.47 5.68 21.97; Si55 9.44 3.56 20.46; Si59 9.49 7.80 20.46"}, {"state": "Bi in the fourth atomic layer (between the dimer rows)", "formula": "BiSi₂₂₃H₃₂", "forms_relaxed_by_dft": 4, "bonded_neighbours_Å": {"Bi58": "Si75 2.63, Si38 2.64, Si42 2.64, Si74 2.65"}, "loewdin_charges_e": {"Bi58": 0.31, "mean of all atoms": 0.04}, "moments_muB": {"cell": 1.0, "Si9": 0.11}, "gap_eV": {"r²SCAN+rVV10": 0.17, "HSE06-D3(BJ)": 0.22}, "band_edges_from_the_vacuum_eV": {"r²SCAN+rVV10": {"highest_filled": -4.81, "lowest_empty": -4.64}, "HSE06-D3(BJ)": {"highest_filled": -4.7, "lowest_empty": -4.48}}, "dipole_e_Å": -0.46, "positions_Å": "Si38 5.66 5.45 22.47; Si42 5.67 9.69 22.47; Bi58 5.72 7.57 20.90; Si74 3.68 7.57 19.22; Si75 7.73 7.57 19.20"}, {"state": "Bi in the fourth atomic layer (under a dimer row)", "formula": "BiSi₂₂₃H₃₂", "forms_relaxed_by_dft": 2, "bonded_neighbours_Å": {"Bi59": "Si76 2.59, Si75 2.61, Si43 2.64, Si39 2.65"}, "loewdin_charges_e": {"Bi59": 0.26, "mean of all atoms": 0.04}, "moments_muB": {"cell": 1.0, "Si11": 0.29}, "gap_eV": {"r²SCAN+rVV10": 0.24, "HSE06-D3(BJ)": 0.38}, "band_edges_from_the_vacuum_eV": {"r²SCAN+rVV10": {"highest_filled": -4.91, "lowest_empty": -4.68}, "HSE06-D3(BJ)": {"highest_filled": -4.87, "lowest_empty": -4.49}}, "dipole_e_Å": -0.43, "positions_Å": "Si39 9.46 5.39 22.24; Si43 9.46 9.75 22.24; Bi59 9.52 7.57 20.75; Si75 7.38 7.57 19.26; Si76 11.63 7.57 19.25"}, {"state": "Bi in the sixth atomic layer", "formula": "BiSi₂₂₃H₃₂", "forms_relaxed_by_dft": 4, "bonded_neighbours_Å": {"Bi87": "Si102 2.60, Si75 2.61, Si71 2.61, Si103 2.62"}, "loewdin_charges_e": {"Bi87": 0.31, "mean of all atoms": 0.04}, "moments_muB": {"cell": 1.0}, "gap_eV": {"r²SCAN+rVV10": 0.17, "HSE06-D3(BJ)": 0.22}, "band_edges_from_the_vacuum_eV": {"r²SCAN+rVV10": {"highest_filled": -4.83, "lowest_empty": -4.66}, "HSE06-D3(BJ)": {"highest_filled": -4.71, "lowest_empty": -4.49}}, "dipole_e_Å": -0.66, "positions_Å": "Si71 7.50 3.57 19.54; Si75 7.55 7.79 19.54; Bi87 7.53 5.68 18.01; Si102 5.47 5.68 16.42; Si103 9.67 5.68 16.50"}, {"state": "Bi in the ninth atomic layer", "formula": "BiSi₂₂₃H₃₂", "forms_relaxed_by_dft": 4, "bonded_neighbours_Å": {"Bi139": "Si122 2.60, Si151 2.60, Si155 2.60, Si123 2.61"}, "loewdin_charges_e": {"Bi139": 0.31, "mean of all atoms": 0.04}, "moments_muB": {"cell": 1.0}, "gap_eV": {"r²SCAN+rVV10": 0.13, "HSE06-D3(BJ)": 0.19}, "band_edges_from_the_vacuum_eV": {"r²SCAN+rVV10": {"highest_filled": -4.83, "lowest_empty": -4.69}, "HSE06-D3(BJ)": {"highest_filled": -4.71, "lowest_empty": -4.51}}, "dipole_e_Å": -0.94, "positions_Å": "Si122 5.46 7.57 15.38; Si123 9.68 7.57 15.44; Bi139 7.58 7.57 13.89; Si151 7.58 5.48 12.35; Si155 7.58 9.67 12.35"}]}, "notes_on_the_results": {"doubts": ["In the deep reference the dopant's carrier is spread out, while with the dopant in some shallower sites it's trapped on one other atom. Those values include that trapping, which a hybrid tends to favour.", "In the deep reference the dopant's carrier lies mostly on atoms of the surface. So that is no neutral dopant in the bulk, and each value depends on the reference's depth, through the two charges' attraction."]}, "run_times": ["a run of our DFT code that needed more memory, 27 runs (256 atoms): 359 to 1,885 s each on 16 vCPUs (AMD EPYC, Intel Xeon).", "r²SCAN+rVV10 relaxation in our DFT code, with the learned potential PET-MAD choosing the steps, 27 runs (256 atoms): 257 to 1,864 s each on 32 vCPUs (AMD EPYC, Intel Xeon).", "r²SCAN+rVV10 single point in our DFT code, with a search for lower electronic states, 27 runs (256 atoms): 287 to 1,510 s each on 16 vCPUs (AMD EPYC, AMD EPYC 9755, Intel Xeon, Intel Xeon 6975P-C).", "rev-vdW-DF2 single point in our DFT code, with a search for lower electronic states, 8 runs (256 atoms): 227 to 635 s each on 16 vCPUs (AMD EPYC, AMD EPYC 9755, Intel Xeon 6975P-C).", "RPBE single point in our DFT code, with a search for lower electronic states, 8 runs (256 atoms): 243 to 798 s each on 16 vCPUs (AMD EPYC, AMD EPYC 9755, Intel Xeon).", "HSE06-D3(BJ) single point in our DFT code, with a search for lower electronic states, 6 runs (256 atoms): 37 to 39 s each on one H100.", "r²SCAN+rVV10 single point in our DFT code, with a search for lower electronic states, 7 runs (256 atoms): 638 to 1,307 s each on 60 vCPUs (AMD EPYC, Intel Xeon).", "HSE06-D3(BJ) single point in our DFT code, with a search for lower electronic states, 2 runs (256 atoms): 1,115 to 2,991 s each on 32 vCPUs (Intel Xeon).", "a run of our DFT code that needed more memory (256 atoms): 716 s on 60 vCPUs (AMD EPYC).", "r²SCAN+rVV10 single point in our DFT code, with a search for lower electronic states (256 atoms): 840 s on 32 vCPUs (AMD EPYC)."]}